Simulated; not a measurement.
{"formula": "HfPtSn", "space_group": "F-43m", "property": "band gap under pressure", "method": {"name": "r²SCAN, from cells of slightly less and more volume with the shape and atoms relaxed, at 0 K", "program": "dft", "known_error": "In our tests of r²SCAN on nine mostly stiff crystals without moments, the gap's dE/d ln V was on average 1.0 eV from the measured one and its dE/dP 7 meV per GPa, though a soft crystal's error per GPa can be many times that."}, "notes": ["The slopes leave out spin–orbit coupling, which can change them.", "The remaining notes are on the crystal's structure and ground state.", "In an intermetallic compound, boride, carbide or silicide of a transition metal, the gap in r²SCAN can be too wide as well as too narrow.", "With spin–orbit coupling a gap in r²SCAN is usually too narrow, so it needn't be nearer the real one than the gap without."], "values": {"gap_slope_with_pressure_meV_per_GPa": 9.3, "gap_slope_with_log_volume_eV": -1.43, "least_direct_gap_slope_with_log_volume_eV": -1.14, "hydrostatic_bulk_modulus_GPa": 153}, "structure": {"cell": {"a": 6.344}, "sites": [["Hf", "4a", 0, 0, 0], ["Pt", "4c", 0.25, 0.25, 0.25], ["Sn", "4b", 0.5, 0.5, 0.5]], "relaxed_in": "r²SCAN", "starting_structure": "a calculated one from the Open Quantum Materials Database"}, "ground_state": {"method": "r²SCAN", "program": "dft", "energy_above_hull_meV_per_atom": 0, "band_gap_eV": 1.05, "band_gap_with_spin_orbit_eV": 0.94, "magnetic_order": "none"}, "notes_on_the_results": {"notes": ["With 2% less and more volume (steps of 0.02 in ln V), and the shape and atoms relaxed, the pressure changes by +3.21 and −2.93 GPa, which is a bulk modulus of 153 GPa.", "The r²SCAN gap changes by +29 meV when squeezed and by −28 meV when stretched, so dE/d ln V is −1.43 eV and dE/dP is 9.3 meV per GPa.", "The least direct gap changes by +22 meV when squeezed and by −24 meV when stretched, so its dE/d ln V is −1.14 eV and its dE/dP is 7.5 meV per GPa."]}, "run_times": {"this_property": ["r²SCAN relaxation in a fixed cell, 3 runs (3 atoms, 9×9×9 k-mesh, 1 step): 7 to 8 s each on 4 vCPUs (AMD EPYC), summing to 23 s.", "r²SCAN single point with band energies, 3 runs (3 atoms, 5×5×5 k-mesh, bands at 33 k-points): 6 s each on 4 vCPUs (AMD EPYC), summing to 18 s.", "Together these used 2.7 vCPU-minutes."]}}